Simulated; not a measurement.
{"title": "SiHCl₃(g) → SiCl₃* + H*, at an atom of a step's edge and the lower terrace's nearest (bare C and bare Si) on otherwise H-covered 4H-SiC(0001) with bilayer steps", "sort": "dissociative adsorption", "process": "epitaxy on 4H-SiC from the vapour, or its doping, pretreatment or contamination", "equation": "SiHCl₃(g) → SiCl₃* + H*", "surface": "H-covered 4H-SiC(0001) with bilayer steps: the face that ends in Si, with a strip of the top bilayer, four zigzag chains wide, that runs along ⟨11-20⟩ and repeats every eight. The slab is two atomic layers thinner between the strips. The site is at the edge that ends in atoms with one dangling bond each. At the other edge, a top atom of Si is bonded to the lower terrace, and one of C bears two H. The terraces are far narrower than an off-axis wafer's, and only one of the polytype's two sorts of bilayer is on top. Each dangling bond bears H, except at the reacting site. The site is an atom of a step's edge and the lower terrace's nearest (C and Si), which are bare. What it costs to uncover a site isn't counted. In the equation, * marks a group on the surface.", "molecules": ["trichlorosilane"], "series": [{"series": "dissociative adsorption, as the reaction changes (crystal: 4H-SiC; face: (0001) with bilayer steps; cover of the other sites: H; at an atom of a step's edge and the lower terrace's nearest (bare C and bare Si))", "what_changes": "the reaction", "here": "SiHCl₃(g) → SiCl₃* + H*"}, {"series": "dissociative adsorption, as the site changes (reaction: SiHCl₃(g) → SiCl₃* + H*; crystal: 4H-SiC; face: (0001) with bilayer steps; cover of the other sites: H)", "what_changes": "the site", "here": "at an atom of a step's edge and the lower terrace's nearest (bare C and bare Si)"}, {"series": "dissociative adsorption, as the face changes (reaction: SiHCl₃(g) → SiCl₃* + H*; crystal: 4H-SiC; cover of the other sites: H; site: an atom of a step's edge and the lower terrace's nearest)", "what_changes": "the face", "here": "(0001) with bilayer steps, at an atom of a step's edge and the lower terrace's nearest (bare C and bare Si)"}], "method": {"slab": "The slab has 6 atomic layers, and was built at the bulk's r²SCAN+rVV10 lattice constants. Its lowest two layers are held, as is the underside's ending of H. The top's reconstruction and cover were chosen, and weren't tested against others. For this record DFT relaxed all but the 96 held atoms of the slab's 222 (Si₈₀C₈₀H₆₂), in a periodic cell of 12.30 by 21.30 Å at 90° (2.62 nm²) that is 22.5 Å high.", "dft": "Plane-wave PAW DFT in our DFT code, with a cutoff of 510 eV (around which the plane waves fade out), the single k-point (0.25, 0.25), Gaussian smearing of 0.02 eV and a dipole correction. Each gas is one molecule in a box, at the same cutoff. Structures were converged on r²SCAN+rVV10's own forces, to 0.03 eV/Å unless a doubt says otherwise, by our optimiser, in which a learned potential only chooses the next point. Each energy is then a single point with a search for lower electronic states, magnetic ones included. The values in HSE06-D3(BJ), rev-vdW-DF2 and RPBE are such single points on r²SCAN+rVV10's structures, and not those methods' own minima or saddles. RPBE has no dispersion term, so can put a state that dispersion binds, as it does a large adsorbed molecule, far too high.", "search": "Paths were searched with the potential PET-MAD (PET-MAD-S 1.6, learned from r²SCAN without spin), with D3(BJ) added. From 2 choices of reacting atoms it relaxed 98 poses with the bonds half made, tried to climb from 5 of them to saddles, and drove the bonds from 10 other starts, and found 5 paths, repeats included. The choices were of these sorts: SiCl₃ goes to the C atom and H to the Si atom; SiCl₃ goes to the Si atom and H to the C atom. DFT puts this surface lowest with opposed spins on its two bare atoms, but the potential knows no spin and searched on the closed shell's structure, so a radical's route could have been missed. One of the lowest paths was then tried in DFT. Each saddle has a negative curvature in DFT, and was followed down on both sides. A lower path, or another reaction altogether, may exist. Any barrier between the gas and the path's start wasn't searched for in DFT.", "zero_point_terms": "They are harmonic, from the vibrations of 15 atoms at and around the reacting bonds, with all the others held. Each is for r²SCAN+rVV10's own states, and needn't suit a method whose value is between others."}, "known_errors": ["This sort of step missed our check against measurements. Against 3 measured activation energies of hydrides' and HCl's sticking on Si(001) and Ge(001), with zero-point terms added and the lowest of our mechanisms for each, r²SCAN+rVV10 was off by 0.33 eV on average (98% of their mean size), and too low in each. On the same structures the error was 0.26 eV (77%) in HSE06-D3(BJ), 0.21 eV (62%) in rev-vdW-DF2, 0.19 eV (57%) in RPBE. An apparent activation energy of sticking is only a rough measure of the saddle's energy from the gas.", "In 94 random steps of this kind, a second search with two to four times the tries found a path more than 0.1 eV lower, or one with no barrier, in 6, where barriers averaged 1.0 eV. Six slower ones hadn't ended, and neither search can find a mechanism that wasn't among its routes.", "On our structures, mostly of non-metals, VASP's single points repeated 133 of r²SCAN+rVV10's barriers to 0.008 eV on average (1% of their mean size), and 159 reaction energies to 0.012 eV (1%). A finer k-mesh moved such values by under 0.01 eV on average (under 1%), and by 0.17 eV at most.", "Energies are electronic ones, extrapolated to no smearing, with no zero-point, thermal or entropy terms and no spin–orbit coupling. They hold for this slab and coverage, and the slab's size wasn't varied for this case."], "reacting_bonds": {"site_and_mechanism": "SiCl₃ goes to the C atom and H to the Si atom", "bonds_to_form": ["Si223–C30", "H227–Si50"], "bonds_to_break": ["Si223–H227"]}, "outcome": "One saddle was found on the path.", "values": [{"quantity": "barrier", "definition": "The energy of the saddle less that of the adsorbed complex. The path itself starts 0.09 eV above the latter, and no barrier between those two was calculated.", "eV": {"r²SCAN+rVV10": 0.21, "HSE06-D3(BJ)": 0.01, "rev-vdW-DF2": 0.06, "RPBE": 0.51}, "agreement": "The slab's 3 methods with dispersion span 0.20 eV, or 95% of r²SCAN+rVV10's value.", "zero_point_term_to_add_eV": {"r²SCAN+rVV10": -0.02}}, {"quantity": "saddle's energy from the gas", "definition": "The energy of the saddle less that of the reactants apart. It's negative where the saddle lies below the gas's level.", "eV": {"r²SCAN+rVV10": -0.17, "HSE06-D3(BJ)": -0.57, "rev-vdW-DF2": -0.34, "RPBE": 0.72}, "agreement": "The slab's 3 methods with dispersion agree on the sign, and span 0.40 eV, or 235% of r²SCAN+rVV10's value. RPBE, without dispersion, has the opposite sign to r²SCAN+rVV10.", "zero_point_term_to_add_eV": {"r²SCAN+rVV10": -0.02}}, {"quantity": "reverse barrier", "definition": "The energy of the saddle less that of the path's end.", "eV": {"r²SCAN+rVV10": 2.37, "HSE06-D3(BJ)": 2.48, "rev-vdW-DF2": 2.25, "RPBE": 2.05}, "agreement": "The slab's 3 methods with dispersion span 0.23 eV, or 10% of r²SCAN+rVV10's value.", "zero_point_term_to_add_eV": {"r²SCAN+rVV10": -0.08}}, {"quantity": "largest rise", "definition": "Each method's own largest rise from one state to a later one, between the reactants and the products, among the states that it calculated. In r²SCAN+rVV10 it's from the adsorbed complex to the saddle.", "eV": {"r²SCAN+rVV10": 0.21, "HSE06-D3(BJ)": 0.01, "rev-vdW-DF2": 0.06, "RPBE": 0.72}, "agreement": "The slab's 3 methods with dispersion span 0.20 eV, or 95% of r²SCAN+rVV10's value.", "zero_point_term_to_add_eV": {"r²SCAN+rVV10": -0.02}}, {"quantity": "adsorption energy", "definition": "The energy of the adsorbed complex less that of the reactants apart. It's negative where the gas binds, before it reacts. Only places near the reacting sites were searched.", "eV": {"r²SCAN+rVV10": -0.38, "HSE06-D3(BJ)": -0.58, "rev-vdW-DF2": -0.4, "RPBE": 0.21}, "agreement": "The slab's 3 methods with dispersion agree on the sign, and span 0.20 eV, or 53% of r²SCAN+rVV10's value. RPBE, without dispersion, has the opposite sign to r²SCAN+rVV10.", "zero_point_term_to_add_eV": {"r²SCAN+rVV10": 0.0}}, {"quantity": "reaction energy", "definition": "The energy of the path's end less that of the reactants apart. It's negative where the step releases energy. The product is the minimum in which this path ends, and may not be the lowest.", "eV": {"r²SCAN+rVV10": -2.55, "HSE06-D3(BJ)": -3.05, "rev-vdW-DF2": -2.59, "RPBE": -1.33}, "agreement": "The slab's 3 methods with dispersion agree on the sign, and span 0.50 eV, or 20% of r²SCAN+rVV10's value. RPBE, without dispersion, has the same sign as r²SCAN+rVV10.", "zero_point_term_to_add_eV": {"r²SCAN+rVV10": 0.07}}, {"quantity": "reaction energy to the lowest product found", "definition": "The same equation's energy, to the lowest product of a separate search over sites and conformers, which a learned potential proposed and DFT relaxed. No path to that product was calculated. This case's series take this value. Its route or site, before it relaxed: SiCl₃ goes to the C atom and H to the Si atom. In it C30 is bonded to Si223, Si15, Si14 and Si46; Si50 is bonded to H227, C85, C86 and C82; Si223 is bonded to C30, Cl226, Cl224 and Cl225; H227 is bonded to Si50.", "eV": {"r²SCAN+rVV10": -2.73, "HSE06-D3(BJ)": -3.24, "rev-vdW-DF2": -2.76, "RPBE": -1.61}, "agreement": "The slab's 3 methods with dispersion agree on the sign, and span 0.51 eV, or 19% of r²SCAN+rVV10's value. RPBE, without dispersion, has the same sign as r²SCAN+rVV10."}], "rate_constants": {"about": "log₁₀ of rates in s⁻¹ over one saddle at one site, by harmonic transition-state theory. Each takes its method's energies, and r²SCAN+rVV10's quantum vibrations of the atoms that the zero-point terms cover, with those under 50 cm⁻¹ raised to that. The spread is that of the methods with dispersion. It isn't the whole error, since tunnelling, other paths, anharmonic motion and the other atoms' entropy are left out. None is given where a barrier is too low for the theory, or from a molecule that the method binds by under 3kT. They haven't been checked against measurements, and aren't rates of growth or etching.", "tables": [{"of": "From the gas over the saddle. It's for a free site and an ideal gas at 1 Torr, and holds while adsorbed molecules mostly desorb again. None is given where they would mostly fill the site.", "rates": [{"celsius": 1100, "log10_per_second": {"r²SCAN+rVV10": 1.6, "HSE06-D3(BJ)": 3.1, "rev-vdW-DF2": 2.2, "RPBE": -1.7}, "spread_in_decades": 1.5}, {"celsius": 1350, "log10_per_second": {"r²SCAN+rVV10": 1.6, "HSE06-D3(BJ)": 2.9, "rev-vdW-DF2": 2.1, "RPBE": -1.1}, "spread_in_decades": 1.3}, {"celsius": 1600, "log10_per_second": {"r²SCAN+rVV10": 1.7, "HSE06-D3(BJ)": 2.7, "rev-vdW-DF2": 2.1, "RPBE": -0.7}, "spread_in_decades": 1.0}]}, {"of": "From the adsorbed complex over the saddle. The molecule can desorb instead, so this doesn't rank gases by how readily they react.", "rates": [{"celsius": 1100, "log10_per_second": {"r²SCAN+rVV10": 10.8, "HSE06-D3(BJ)": null, "rev-vdW-DF2": 11.3, "RPBE": null}}]}, {"of": "Backwards from the path's end over the saddle.", "rates": [{"celsius": 1100, "log10_per_second": {"r²SCAN+rVV10": 5.2, "HSE06-D3(BJ)": 4.8, "rev-vdW-DF2": 5.7, "RPBE": 6.4}, "spread_in_decades": 0.9}, {"celsius": 1350, "log10_per_second": {"r²SCAN+rVV10": 6.5, "HSE06-D3(BJ)": 6.2, "rev-vdW-DF2": 6.9, "RPBE": 7.5}, "spread_in_decades": 0.7}, {"celsius": 1600, "log10_per_second": {"r²SCAN+rVV10": 7.5, "HSE06-D3(BJ)": 7.2, "rev-vdW-DF2": 7.8, "RPBE": 8.4}, "spread_in_decades": 0.6}]}]}, "states": {"about": "All of these are r²SCAN+rVV10's, unless a key names another method. An atom's number is its place in the cell, and a bonded neighbour is any atom within about 1.3 times the sum of the covalent radii, which at a saddle can be a mere contact. Energies count from the surface before the step, with any arriving gas far away. An imaginary wavenumber is from DFT's curvature along a direction that the optimiser's model gave, so its size is a lower limit. Stiff vibrations are the harmonic ones above 1300 cm⁻¹, of the atoms around the reacting bonds alone. Bader's charges are left out where their basins were doubtful, and on a slab with covalent bonds between like atoms, where their signs can mislead. Löwdin's are on another scale, and are too positive by the electrons that their orbitals miss, as their mean shows. Atoms' moments are Hirshfeld's. A slab's gap and edges are those of the whole thin slab at its k-points, surface states and underside included, so they aren't the material's own. Those points omit Γ, so they can overstate even the slab's gap, and serve only to compare states. Where a molecule has no bound empty level, its LUMO is a state of its box. The dipole is the whole cell's, and is positive where its positive end is on top.", "in_order": [{"state": "the surface before the step", "is": "a minimum", "stiff_vibrations_per_cm": [2176, 2184], "bonded_neighbours_Å": {"C30": "Si46 1.84, Si14 1.84, Si15 1.85", "Si50": "C82 1.88, C86 1.88, C85 1.88"}, "loewdin_charges_e": {"C30": -0.8, "Si50": 0.83, "mean of all atoms": 0.04}, "moments_muB": {"cell": 0.0, "C30": 0.57, "Si50": -0.55}, "gap_eV": {"r²SCAN+rVV10": 1.09, "HSE06-D3(BJ)": 1.58}, "band_edges_from_the_vacuum_eV": {"r²SCAN+rVV10": {"highest_filled": -5.36, "lowest_empty": -4.27}, "HSE06-D3(BJ)": {"highest_filled": -5.56, "lowest_empty": -3.98}}, "dipole_e_Å": -2.43}, {"state": "the arriving gas", "is": "a molecule of SiHCl₃", "lengths_Å": {"Si223–H227": 1.47}, "stiff_vibrations_per_cm": [2303], "bonded_neighbours_Å": {"Si223": "H227 1.47, Cl226 2.03, Cl224 2.03, Cl225 2.03", "H227": "Si223 1.47"}, "loewdin_charges_e": {"Si223": 1.09, "H227": -0.08, "mean of all atoms": 0.07}, "homo_lumo_gap_eV": {"r²SCAN+rVV10": 7.45, "HSE06-D3(BJ)": 8.21}}, {"state": "the adsorbed complex", "is": "a minimum off the path, the lowest that was found with the gas whole, which may lie at another site", "energy_eV": -0.38, "lengths_Å": {"Si223–H227": 1.47, "H227–Si50": 2.82, "Cl226–Si15": 3.8}, "stiff_vibrations_per_cm": [2182, 2190, 2233], "bonded_neighbours_Å": {"Si15": "H207 1.49, C30 1.85, C31 1.87, C27 1.90", "Si50": "C82 1.87, C86 1.88, C85 1.88", "Si223": "H227 1.47, Cl225 2.03, Cl226 2.03, Cl224 2.04", "Cl226": "Si223 2.03", "H227": "Si223 1.47"}, "loewdin_charges_e": {"Si15": 0.98, "Si50": 0.84, "Si223": 1.06, "Cl226": -0.21, "H227": -0.11, "mean of all atoms": 0.04}, "moments_muB": {"cell": 0.0, "C30": 0.57, "Si50": -0.5}, "gap_eV": {"r²SCAN+rVV10": 0.97, "HSE06-D3(BJ)": 1.49}, "dipole_e_Å": -2.52}, {"state": "the path's start", "is": "a minimum", "energy_eV": -0.29, "lengths_Å": {"Si223–C30": 4.02, "H227–Si50": 2.54, "Si223–H227": 1.49}}, {"state": "the saddle", "is": "a saddle", "energy_eV": -0.17, "lengths_Å": {"Si223–C30": 3.23, "H227–Si50": 2.13, "Si223–H227": 1.54}, "angles_deg": {"H227–Si223–C30": 62, "Si223–H227–Si50": 172}, "imaginary_wavenumber_per_cm": 114, "stiff_vibrations_per_cm": [1713, 2155, 2174], "bonded_neighbours_Å": {"C30": "Si46 1.81, Si14 1.82, Si15 1.83", "Si50": "C82 1.81, C86 1.82, C85 1.83", "Si223": "H227 1.54, Cl226 2.02, Cl224 2.02, Cl225 2.05", "H227": "Si223 1.54"}, "loewdin_charges_e": {"C30": -1.09, "Si50": 1.18, "Si223": 1.08, "H227": -0.15, "mean of all atoms": 0.04}, "gap_eV": {"r²SCAN+rVV10": 0.86, "HSE06-D3(BJ)": 1.45}, "dipole_e_Å": -2.72}, {"state": "the path's end", "is": "a minimum", "energy_eV": -2.55, "lengths_Å": {"Si223–C30": 1.93, "H227–Si50": 1.48, "Si223–H227": 2.88}, "stiff_vibrations_per_cm": [2228, 2237, 2264], "bonded_neighbours_Å": {"C30": "Si223 1.93, Si14 1.93, Si15 1.93, Si46 2.01", "Si50": "H227 1.48, C85 1.87, C82 1.88, C86 1.89", "Si223": "C30 1.93, Cl225 2.06, Cl226 2.06, Cl224 2.07", "H227": "Si50 1.48"}, "loewdin_charges_e": {"C30": -0.97, "Si50": 0.97, "Si223": 1.11, "H227": -0.12, "mean of all atoms": 0.04}, "gap_eV": {"r²SCAN+rVV10": 3.34, "HSE06-D3(BJ)": 3.96}, "dipole_e_Å": -2.6}]}, "structures": {"about": "Positions in Å of the reacting groups and the atoms that hold them, with the vacuum along +z. The slab is periodic in its plane, so two bonded atoms may be printed a cell apart. The minima and saddles are r²SCAN+rVV10's.", "the path's start": "Si14 3.12 8.84 12.74; Si15 6.08 8.85 12.74; C30 4.59 9.69 12.11; Si46 4.63 9.74 10.32; Si50 3.09 12.40 9.95; C82 3.07 10.63 9.62; C85 1.54 13.32 9.63; C86 4.62 13.32 9.63; Si223 3.45 13.10 13.90; Cl224 2.13 11.90 14.87; Cl225 3.03 15.04 14.33; Cl226 5.33 12.66 14.47; H227 3.29 12.88 12.43", "the saddle": "Si14 3.11 8.80 12.73; Si15 6.08 8.84 12.75; C30 4.58 9.69 12.14; Si46 4.63 9.74 10.33; Si50 3.09 12.41 9.99; C82 3.07 10.64 9.63; C85 1.54 13.32 9.64; C86 4.62 13.32 9.62; Si223 3.77 12.46 13.59; Cl224 2.47 11.43 14.76; Cl225 3.28 14.42 13.94; Cl226 5.66 12.25 14.27; H227 3.46 12.33 12.09", "the path's end": "Si14 3.05 8.72 12.78; Si15 6.17 8.72 12.78; C30 4.61 9.76 12.33; Si46 4.61 9.80 10.32; Si50 3.05 12.43 10.20; C82 3.07 10.64 9.62; C85 1.53 13.33 9.58; C86 4.61 13.32 9.63; Si223 4.60 11.17 13.65; Cl224 2.94 11.09 14.87; Cl225 4.64 13.21 13.34; Cl226 6.20 11.03 14.94; H227 2.91 12.41 11.67"}, "run_times": ["relaxations with the learned potential PET-MAD and D3(BJ) (222 atoms): 46 s on 8 vCPUs (AMD EPYC).", "r²SCAN+rVV10 relaxation in our DFT code, with the learned potential PET-MAD choosing the steps, 8 runs (222 to 227 atoms): 60 to 351 s each on 16 vCPUs (AMD EPYC, Intel Xeon).", "r²SCAN+rVV10 single point in our DFT code, with a search for lower electronic states, 11 runs (222 to 227 atoms): 179 to 446 s each on 16 vCPUs (AMD EPYC, AMD EPYC 9755, Intel Xeon).", "search for the step's paths with the learned potential PET-MAD and D3(BJ) (227 atoms): 5,705 s on 16 vCPUs (AMD EPYC).", "r²SCAN+rVV10 relaxation of a molecule in our DFT code, with the learned potential PET-MAD choosing the steps (5 atoms): 15 s on 8 vCPUs (AMD EPYC).", "r²SCAN+rVV10 single point of a molecule in our DFT code, with a search for lower electronic states (5 atoms): 18 s on 8 vCPUs (AMD EPYC).", "r²SCAN+rVV10 search for saddles and their ends in our DFT code, with the learned potential PET-MAD choosing the steps (227 atoms): 1,602 s on 16 vCPUs (AMD EPYC).", "search for the lowest product with the learned potential PET-MAD and D3(BJ) (227 atoms): 275 s on 16 vCPUs (Intel Xeon).", "rev-vdW-DF2 single point in our DFT code, with a search for lower electronic states, 2 runs (222 to 227 atoms): 191 to 201 s each on 16 vCPUs (AMD EPYC, AMD EPYC 9755).", "RPBE single point in our DFT code, with a search for lower electronic states, 2 runs (222 to 227 atoms): 183 to 189 s each on 16 vCPUs (AMD EPYC, AMD EPYC 9755).", "HSE06-D3(BJ) single point in our DFT code, with a search for lower electronic states (227 atoms): 30 s on one H100.", "ωB97M-V single point in our DFT code, with a search for lower electronic states (227 atoms): 86 s on one H100.", "rev-vdW-DF2 single point of a molecule in our DFT code, with a search for lower electronic states (5 atoms): 12 s on 8 vCPUs (AMD EPYC).", "RPBE single point of a molecule in our DFT code, with a search for lower electronic states (5 atoms): 7 s on 8 vCPUs (AMD EPYC).", "HSE06-D3(BJ) single point of a molecule in our DFT code, with a search for lower electronic states (5 atoms): 16 s on 8 vCPUs (AMD EPYC).", "HSE06-D3(BJ) single point in our DFT code, with a search for lower electronic states (222 atoms): 29 s on one H200.", "rev-vdW-DF2 single points on 3 structures in our DFT code, with a search for lower electronic states (227 atoms): 460 s on 16 vCPUs (AMD EPYC).", "RPBE single points on 3 structures in our DFT code, with a search for lower electronic states (227 atoms): 424 s on 16 vCPUs (AMD EPYC).", "HSE06-D3(BJ) single points on 3 structures in our DFT code, with a search for lower electronic states (227 atoms): 67 s on one H200.", "r²SCAN+rVV10 force constants by finite differences in our DFT code, 4 runs (222 to 227 atoms): 1,357 to 6,311 s each on 16 vCPUs (AMD EPYC).", "r²SCAN+rVV10 force constants by finite differences in our DFT code (5 atoms): 65 s on 8 vCPUs (AMD EPYC)."]}